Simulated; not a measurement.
{"formula": "YNi4In6", "space_group": "I-42m", "property": "optical response and colour of a metal", "method": {"name": "r²SCAN", "program": "dft", "known_error": "In our tests on 21 metals, its reflectance near 633 nm missed the measured one by 4 percentage points in the median, but by 19 to 28 in copper, TiN and AuAl₂, and in an earlier test by 38 in VN."}, "notes": ["The spectrum is that of independent particles, without local fields or spin–orbit coupling. The free electrons' damping isn't calculated, but taken as 0.1 eV. The transitions between bands are smeared by 0.1 eV, and their lifetimes, which would smooth peaks and dips, are left out.", "A reflectance is a flat surface's at normal incidence, and the colour is that of its mirror reflection in daylight. They and ε are means over polarisations. The film is free-standing and has that mean ε, and the sunlight is AM1.5G. The sphere is far smaller than the wavelength, and a value for a range is a mean over photon energy.", "The lowest plasmon is taken as the first energy at which ε₁ rises through zero with an ε₂ under 2, or under 5 if that zero is sharp. The strongest peak of energy loss can lie far higher. Over 8 eV ε₁ often grazes zero, so the plasmon can be many eV wide, and another zero could have counted. Its energy hasn't been tested against measurement."], "values": {"unscreened_plasma_energy_of_free_electrons_eV": 2.42, "least_unscreened_plasma_energy_over_polarisations_eV": 2.26, "polarisation_of_plasmon_and_onset": "none, as they are those of the mean ε", "lowest_plasmon_eV": 12.22, "interband_onset_eV": null, "reflectance_percent": {"450 nm": 56, "550 nm": 60, "633 nm": 56, "650 nm": 56}, "permittivity_at_633_nm": {"ε1": 8.5, "ε2": 29}, "interband_ε2": {"0.5 eV": 22, "0.75 eV": 27, "1 eV": 43, "1.25 eV": 30, "1.5 eV": 21, "2 eV": 28, "3 eV": 17, "5 eV": 7.5}, "colour_CIELAB": {"L*": 81, "a*": -4, "b*": 2, "C*": 4}, "sunlight_absorbed_by_an_opaque_piece_percent": 44, "daylight_through_a_10_nm_film_percent": 15, "width_of_hyperbolic_range_eV": 0.0, "absorption_of_a_small_sphere_in_water_um2_per_um3": {"400 to 700 nm": 11, "700 to 1350 nm": 4.0}, "mean_interband_ε2_from_800_to_2500_nm": 30}, "structure": {"cell": {"a": 6.631, "c": 9.511}, "sites": [["Y", "2a", 0, 0, 0], ["Ni", "8i", 0.1655, 0.1655, 0.4316], ["In", "4c", 0, 0.5, 0], ["In", "8i", 0.1793, 0.1793, 0.7109]], "relaxed_in": "r²SCAN", "starting_structure": "a calculated one from the Alexandria database"}, "ground_state": {"method": "r²SCAN", "program": "dft", "energy_above_hull_meV_per_atom": 0, "magnetic_order": "none"}, "notes_on_the_results": {"notes": ["The free electrons' plasma energy is 2.42 eV (2.5 across c and 2.3 along c). The mean ε₁ first rises through zero at 0.44 eV, but with an ε₂ of 32 that is too damped to count as a plasmon. The lowest zero that is sharp, or has little loss, is the plasmon at 12.22 eV.", "Up to 8 eV, the mean ε₂ of the transitions between bands has local peaks of 44 at 1.0 eV and 30 at 2.2 eV. It is already over 1 at 0.3 eV, the lowest energy that is looked at, so no onset is given. A clear window, in which it stays under 1 just above the plasmon, is looked for only where the plasmon lies under 5 eV.", "At 633 nm, depending on the polarisation, it reflects 58% across c and 52% along c, a contrast of 5 points by the unrounded values.", "The absorption of a small sphere of it in water has no strong, clear peak between 0.5 and 5 eV, but rises to 71 μm² per μm³ by 5 eV. The sphere's plasmon needs ε₁ near −3.5 and a small ε₂.", "From 2.20 eV to 2.39 eV, ε₁ is negative for one polarisation and positive for another. But to count as hyperbolic it has to be larger in size than ε₂ in both, and no such range is 0.05 eV wide. Within that stretch it comes nearest at 2.32 eV, where ε is −3.8 + 27i across c and 4.3 + 32i along c."]}, "run_times": {"this_property": ["r²SCAN single point with independent-particle optics (11 atoms, 7×7×7 k-mesh, 169 bands, k·p interpolation between the k-points): 2.7 min on 4 vCPUs (AMD EPYC)."]}}